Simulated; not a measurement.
{"formula": "Tl2Hg3Te4", "space_group": "C2/c", "property": "relaxed structure and ground state", "method": {"name": "SCAN", "program": "VASP 6.6.1", "in_general": "The crystal is relaxed with density functional theory in VASP, a plane-wave PAW code, using SCAN, a meta-GGA functional, with spin. DFT starts from a learned potential's guess (PET-MAD or PET-OMat) where that lies near the starting structure, and from the starting structure too where the guess goes far. A few collinear magnetic orders are tried wherever a moment survives, and the relaxation keeps the starting symmetry unless such an order lowers it. All this is at 0 K, for perfectly ordered crystals, without zero-point energy, spin–orbit coupling, a Hubbard U or long-range dispersion forces. VASP gives the energies, forces and stresses, and our own optimiser moves the atoms and the cell, with the stress corrected for the finite cutoff.", "caveats": ["Spin–orbit coupling, which is left out, may narrow this gap. In our tests on 202 insulators with thallium, pooled over methods from PBE and r²SCAN to hybrids and G₀W₀, it took 0.15 eV off the gap in the median, and up to 1.0."]}, "structure": {"cell": {"a": 12.944, "b": 7.341, "c": 14.231, "beta": 118.02}, "sites": [["Tl", "8f", 0.1651, 0.0922, 0.0487], ["Hg", "4e", 0, 0.1399, 0.25], ["Hg", "8f", 0.0516, 0.375, 0.6513], ["Te", "8f", 0.1042, 0.3595, 0.4346], ["Te", "8f", 0.1817, 0.0945, 0.7616]], "relaxed_in": "SCAN", "starting_structure": "a measured one from the Crystallography Open Database", "before_relaxation": {"space_group": "C2/c", "cell": {"a": 12.648, "b": 7.357, "c": 13.701, "beta": 117.48}, "sites": [["Tl", "8f", 0.1516, 0.0912, 0.0383], ["Hg", "4e", 0, 0.1381, 0.25], ["Hg", "8f", 0.0692, 0.3858, 0.6519], ["Te", "8f", 0.1053, 0.3702, 0.4337], ["Te", "8f", 0.185, 0.0987, 0.7702]]}}, "values": {"volume_Å3_per_atom": 33.16, "density_g_per_cm3": 8.46, "formation_energy_eV_per_atom": -0.219, "band_gap_eV": 1.04, "least_direct_gap_eV": 1.04, "magnetic_order": "none"}, "measured": ["Measured at an unlisted temperature: a = 12.648 Å, b = 7.357 Å, c = 13.701 Å and β = 117.48° (Johnsen et al., Chemistry of Materials, 2011; COD 4000819). The relaxed volume is 5.5% larger. In the measured cell, the relaxed fractional coordinates put every atom within 0.24 Å of its measured place."], "notes_on_the_results": {"notes": ["Relaxed Tl₂Hg₃Te₄: space group C2/c, 18 atoms in the primitive cell, 33.16 Å³ per atom, 8.46 g/cm³", "Neighbours: Tl has 4 Te at 3.24 to 3.61 Å and 1 Hg at 3.58 Å [TlTe₄, all to one side, with angles of 64 to 155°; 2 more Te at 4.10 to 4.19 Å]. Hg1 has 4 Te (2 at 2.83 and 2 at 2.86 Å) [HgTe₄ tetrahedron, angles 106 to 115°]. Hg2 has 4 Te (2 at 2.65 to 2.66 and 2 at 3.46 to 3.47 Å, the nearest two 167° apart) and 1 Tl at 3.58 Å [HgTe₄, with angles of 76 to 167°]. Te1 has 3 Hg (1 at 2.65, 1 at 2.83 and 1 at 3.46 Å, the nearest two 94° apart) and 2 Tl at 3.35 and 3.61 Å. Te2 has 3 Hg (1 at 2.66, 1 at 2.86 and 1 at 3.47 Å, the nearest two 99° apart) and 2 Tl at 3.24 and 3.39 Å. The shortest Hg–Hg distance is 3.63 Å and Tl–Tl 3.87 Å.", "DFT ends in this structure both from the starting structure and from a learned potential's guess.", "Formation energy: −0.219 eV per atom, from hcp Tl (space group P6_3/mmc), simple cubic Hg (space group Pm-3m; SCAN puts this form 1 meV per atom lower than α-Hg) and trigonal Te (space group P3_121).", "Magnetism: no moments survive from a start with parallel spins.", "Band gap (SCAN): 1.04 eV, direct, at Γ. Spin–orbit coupling, which is left out, may narrow this gap. In our tests on 202 insulators with thallium, pooled over methods from PBE and r²SCAN to hybrids and G₀W₀, it took 0.15 eV off the gap in the median, and up to 1.0."]}, "run_times": {"this_calculation": ["VASP, SCAN single point, 2 runs (18 atoms, 15 k-points, spin-polarised, light settings): 4.2 to 5.6 min each on 16 vCPUs (AMD EPYC).", "The learned potential PET-OMat, finite-difference Hessian to precondition DFT's relaxation, 3 runs (18 atoms): 11 to 12 s each on 4 vCPUs (AMD EPYC), summing to 35 s.", "VASP, SCAN relaxation, 3 runs (18 atoms): from 14 min (48 k-points, 3 steps) to 36 min (15 k-points, 9 steps) on 16 vCPUs (Intel Xeon), summing to 84 min.", "VASP, SCAN single point with band energies (18 atoms, 15 k-points, bands at 59 k-points): 15 min on 16 vCPUs (Intel Xeon).", "Together these used 29 vCPU-hours."]}}